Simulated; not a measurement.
{"formula": "C4H12O6P2", "space_group": "P-1", "property": "band gap", "method": {"name": "HSE06, without phonons or spin–orbit coupling, but for the values that name the coupling", "program": "dft", "known_error": "In our tests on crystals of molecules or rare-gas atoms, HSE06's gap was 2 to 4.6 eV narrower than our G₀W₀'s and 3.8 narrower than one measured band gap, though 0.3 above one edge of absorption."}, "notes": ["Coordinates of k are in the reciprocal axes of the conventional cell."], "structure": {"cell": {"a": 5.787, "b": 8.994, "c": 9.278, "alpha": 62.4, "beta": 87.35, "gamma": 88.7}, "sites": [["C", "2i", 0.0788, 0.0252, 0.0485], ["C", "2i", 0.212, 0.1853, 0.9371], ["C", "2i", 0.3866, 0.5362, 0.515], ["C", "2i", 0.4293, 0.6944, 0.5316], ["H", "2i", 0.0356, 0.3653, 0.1807], ["H", "2i", 0.0247, 0.9566, 0.8592], ["H", "2i", 0.1017, 0.0933, 0.5526], ["H", "2i", 0.0941, 0.2896, 0.8711], ["H", "2i", 0.2003, 0.9234, 0.1136], ["H", "2i", 0.2723, 0.565, 0.4146], ["H", "2i", 0.2983, 0.4421, 0.6252], ["H", "2i", 0.3182, 0.1652, 0.847], ["H", "2i", 0.3669, 0.5285, 0.0941], ["H", "2i", 0.3889, 0.9112, 0.7476], ["H", "2i", 0.436, 0.3267, 0.3819], ["H", "2i", 0.4879, 0.798, 0.4154], ["P", "2i", 0.1837, 0.7686, 0.6003], ["P", "2i", 0.4034, 0.2531, 0.04], ["O", "2i", 0.0159, 0.2034, 0.517], ["O", "2i", 0.1176, 0.6201, 0.7713], ["O", "2i", 0.2353, 0.9275, 0.611], ["O", "2i", 0.2899, 0.3503, 0.1204], ["O", "2i", 0.4041, 0.6399, 0.0886], ["O", "2i", 0.5138, 0.0856, 0.1656]], "relaxed_in": "r²SCAN+rVV10", "starting_structure": "a measured one from the Crystallography Open Database"}, "values": {"band_gap_eV": 8.0, "gap_type": "indirect", "valence_top_at": "zone-boundary point k = (0, 0.5, 0.5)", "conduction_bottom_at": "Γ", "least_direct_gap_eV": 8.11, "least_direct_gap_at": "Γ", "band_gap_with_spin_orbit_eV": 8.0}, "ground_state": {"method": "r²SCAN+rVV10", "program": "dft", "energy_above_hull_meV_per_atom": 18, "band_gap_eV": 6.86, "magnetic_order": "none"}, "notes_on_the_results": {"notes": ["Spin–orbit coupling doesn't change the gap in r²SCAN on this structure, and so is taken not to change HSE06's.", "The remaining notes are on the crystal's structure and ground state.", "Its volume ends 6% smaller than in the measured structure from which it began. The calculation leaves out thermal and zero-point expansion."]}, "run_times": {"this_property": ["HSE06 single point with band energies (48 atoms, 18 k-points, bands at 6 k-points): 25 s on 16 vCPUs (AMD EPYC).", "r²SCAN single point, 2 runs (48 atoms): 7 s (36 k-points) and 14 s (96 k-points) on 16 vCPUs (AMD EPYC).", "r²SCAN single point with band energies, 2 runs (48 atoms, 36 k-points): 11 s (bands at 29 k-points) and 22 s (bands at 116 k-points) on 16 vCPUs (AMD EPYC).", "r²SCAN+SOC single point with band energies (48 atoms, 36 k-points, with a search for the band edges over many further k-points): 26 s on 16 vCPUs (AMD EPYC).", "Together these used 28 vCPU-minutes.", "Of these, the runs added for a study of the band edges with spin–orbit coupling (methods run: r²SCAN, r²SCAN+SOC) used 21 vCPU-minutes.", "A calculation may also rest on runs that weren't added for it."]}}